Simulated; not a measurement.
{"material": "amorphous Ti₉₀Si₁₀ oxide", "nominal_atomic_percent": {"O": 66.67, "Si": 3.33, "Ti": 30.0}, "how_its_cells_were_made": "The learned potential PET-MAD-S 1.6 cooled 6 melts of about 100 atoms (starting temperature 2800 to 3300 K) at 62 to 73 K/ps, with its pressure corrected to DFT's, to 45% of their starting temperature, and then to 300 K in a few ps. VASP, in r²SCAN+rVV10 without spin, then relaxed each glass's atoms and volume at 0 K. Springs kept the hot anions from pairing. So fast a quench leaves more disorder than a real glass has, and the composition may really crystallise or unmix.", "cell": "Number 5 of 6. One cell's values scatter about the glass's.", "atoms_in_the_cell": {"O": 68, "Si": 4, "Ti": 30}, "structure": {"method": "A learned potential's quench, last relaxed in r²SCAN+rVV10 by our DFT code.", "cubic_cell_side_angstrom": 10.617, "positions_angstrom": {"O": [[7.1, 4.36, 0.0], [7.25, 6.45, 6.23], [5.45, 3.03, 9.06], [5.69, 2.06, 0.73], [8.74, 6.15, 0.72], [3.15, 1.21, 1.53], [2.91, 2.54, 9.63], [7.73, 7.74, 8.56], [7.77, 4.17, 4.63], [9.3, 9.32, 4.44], [10.26, 1.03, 9.78], [3.96, 8.33, 4.21], [1.51, 1.45, 4.2], [10.58, 6.92, 9.73], [0.17, 8.97, 7.84], [2.92, 7.94, 8.69], [0.34, 7.36, 1.89], [2.67, 5.9, 5.3], [0.54, 1.85, 1.71], [6.25, 2.53, 3.31], [6.31, 8.86, 5.34], [0.57, 5.0, 3.34], [10.15, 0.7, 6.58], [0.5, 7.4, 4.49], [6.81, 10.23, 0.01], [1.26, 9.62, 5.24], [3.87, 9.7, 6.39], [4.14, 0.54, 4.09], [0.67, 6.53, 7.32], [7.96, 0.45, 8.17], [8.28, 1.43, 1.22], [5.74, 5.72, 8.78], [0.6, 2.51, 8.03], [9.29, 3.02, 6.73], [3.88, 8.68, 1.59], [8.93, 5.47, 8.24], [6.88, 10.37, 3.02], [8.2, 6.81, 3.57], [5.21, 4.73, 4.75], [6.2, 1.31, 5.83], [7.72, 8.21, 1.23], [4.48, 4.67, 0.18], [1.31, 9.41, 0.15], [1.51, 3.81, 6.03], [4.82, 0.87, 8.29], [4.7, 7.21, 6.55], [9.11, 8.06, 6.45], [6.82, 3.68, 7.07], [8.93, 3.64, 1.93], [5.63, 7.09, 2.59], [9.64, 9.49, 1.84], [10.01, 2.65, 4.3], [3.03, 6.43, 2.69], [2.12, 3.95, 1.52], [2.26, 1.43, 6.51], [10.59, 4.06, 10.56], [2.07, 6.05, 0.13], [2.37, 4.81, 8.58], [5.65, 8.88, 8.39], [9.74, 5.2, 5.41], [6.6, 4.71, 2.39], [3.19, 3.34, 3.74], [3.93, 10.32, 10.23], [8.69, 2.96, 9.46], [1.68, 9.72, 2.75], [4.02, 3.25, 6.74], [2.12, 10.53, 8.47], [9.28, 9.06, 9.77]], "Si": [[6.36, 4.09, 3.88], [5.72, 4.46, 9.77], [4.71, 8.52, 5.62], [4.13, 7.62, 2.77]], "Ti": [[9.27, 1.81, 8.19], [0.57, 10.11, 9.31], [5.56, 2.38, 7.23], [2.7, 9.99, 1.24], [10.29, 9.58, 6.07], [5.88, 0.84, 4.15], [2.75, 4.31, 10.46], [9.6, 7.9, 0.65], [7.86, 10.18, 1.56], [3.46, 4.31, 5.2], [3.73, 9.65, 8.44], [9.92, 2.35, 0.61], [7.31, 9.61, 9.05], [2.16, 2.29, 2.6], [6.12, 7.08, 7.69], [8.3, 4.61, 6.54], [7.27, 6.59, 2.05], [0.21, 8.79, 3.29], [0.85, 5.98, 5.52], [7.06, 2.94, 1.45], [2.62, 0.28, 5.19], [9.53, 4.19, 3.66], [7.89, 7.85, 5.09], [4.46, 1.49, 10.05], [1.52, 5.82, 1.99], [1.74, 6.59, 8.89], [2.25, 2.99, 7.79], [0.42, 2.28, 5.79], [9.05, 4.82, 9.98], [9.56, 7.52, 8.25]]}}, "density": {"method": "The volume that VASP's r²SCAN+rVV10 gave after the learned potential's quench.", "known_error": "It was 4% from the measured density (root mean square) in 45 oxide glasses and dense films.", "g_per_cm3": 3.66}, "thermal_conductivity": {"method": "Calculated by the harmonic theory of Allen and Feldman, in r²SCAN+rVV10 without spin, by our plane-wave PAW DFT code. That relaxed the cell's atoms again at its volume, to 0.003 eV/Å, and found its force constants by perturbation theory, at 500 eV and Γ. They were interpolated to 4×4×4 wavevectors, with the long-ranged forces of the Born charges. A mode's diffusivity sums its couplings to the others by the heat flux, and we gave that sum's delta function a Gaussian's standard deviation of 1.2 meV, which is four spacings of the lower half of the modes. The modes have Bose–Einstein statistics, and the structure is frozen at every temperature. Anharmonicity, the long free paths of sound waves, any electrons' heat and a film's interfaces are left out.", "known_error": "It usually reads low, and it failed its check on films. For about 55 bulk oxide glasses at room temperature, it gave a median 0.8 of the measured value, and 0.65 to 1.1 for eight in ten. About a quarter of those were measured as diffusivities, which we multiplied by our own heat capacities. For 19 oxide and nitride films the median was 0.8 too, but that range was 0.5 to 1.6, and it predicted the changes between one laboratory's films no better than assuming none. In–Zn and In–Ga–Zn oxides read 0.45 to 0.75, and no oxide of Hf or Zr could be checked. Other temperatures are nearly unchecked, and the cold values can be much lower still, as Si₃N₄'s was at 100 K.", "at_300_k_w_per_m_k": 1.17, "along_x_y_and_z_at_300_k_w_per_m_k": [1.1, 1.15, 1.25], "by_temperature_w_per_m_k": {"100 K": 0.525, "150 K": 0.77, "200 K": 0.947, "250 K": 1.07, "300 K": 1.17, "400 K": 1.28, "500 K": 1.35, "600 K": 1.39}}, "dielectric_response": {"method": "Perturbation theory in r²SCAN+rVV10 by our DFT code, on a shifted 2×2×2 mesh, with the ions' part from the harmonic modes at Γ. One soft mode can dominate that part in a cell.", "known_error": "These weren't themselves checked against measurements. In 356 oxide cells both constants were a median 2% above those of a method in VASP, whose static constant erred by about 25% against measured oxides. That one was 1.6 to 1.8 times too high for five of nine films with much La or Zr, and only 0.4 to 0.6 of the four highest measured constants, those of Nb₂O₅, SrTa₂O₆, LaLuO₃ and a bismuth borate.", "electronic_dielectric_constant": 5.06, "static_dielectric_constant": 23.9, "mean_born_charges_e": {"O": -2.54, "Si": 4.09, "Ti": 5.21}}, "run_times": ["r²SCAN+rVV10 relaxation, perturbation theory with a field and Allen–Feldman sums in our DFT code (102 atoms): 507 s on 16 vCPUs (AMD EPYC)."]}